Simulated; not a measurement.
{"formula": "Cs2U(BO3)2", "space_group": "R-3m", "property": "relaxed structure and formation energy", "method": {"name": "r²SCAN+U (U = 1 eV on uranium)", "program": "dft", "known_error": "On oxides and halides of Ce and uranium in our tests, it missed measured formation enthalpies by 0.04 eV per atom on average."}, "notes": ["A learned potential took the relaxation's first steps, and DFT finished it. No distortion of lower symmetry was looked for, except any that an order of spins or orbitals brings, so the crystal may be unstable against one.", "The values with spin–orbit coupling rest on a further run, with no atom moved and the spins started along c. All the others leave it out.", "The hull is built from a list of measured and predicted phases of these elements, in the same method. Most of those were relaxed by a learned potential and then loosely by DFT, which in a few left the potential's cell as it was.", "The energies of the metals with a U, and of O₂, F₂ and Cl₂, each have a shift that is fitted to measured formation enthalpies.", "Our list of phases has no other structure of this formula, so none was compared.", "The moments on uranium are the spins alone, without the orbital moment, which opposes the spin and is usually as large or larger. The real moments on uranium, and their order, may be quite different, or they may vanish.", "Uranium has no stable isotope, so this crystal is radioactive.", "The formation energy isn't corrected for spin–orbit coupling.", "In our tests on UO₂, CeO₂ and CeF₃, the gap in r²SCAN+U was about 1 to 3 eV too narrow (against the measured gaps in Chen and Kaltsoyannis, J. Phys. Chem. C 126, 11426, 2022; Lukens et al., Chemical Science, 2023; and Itoh et al., Journal of Luminescence, 2009).", "r²SCAN+U can choose the wrong magnetic order, or give one to a crystal that really has none."], "caution": "Some of these results are doubtful; see the notes after them.", "structure": {"cell": {"a": 5.62, "c": 20.441}, "sites": [["Cs", "6c", 0, 0, 0.212], ["U", "3a", 0, 0, 0], ["B", "6c", 0, 0, 0.3958], ["O", "18h", 0.1421, 0.8579, 0.6034]], "relaxed_in": "r²SCAN+U (U = 1 eV on uranium)", "before_relaxation": {"source": "a calculated one from the Alexandria database", "space_group": "R-3m", "cell": {"a": 5.634, "c": 21.341}, "sites": [["Cs", "6c", 0, 0, 0.2152], ["U", "3a", 0, 0, 0], ["B", "6c", 0, 0, 0.3931], ["O", "18h", 0.1427, 0.8573, 0.6061]]}}, "values": {"formation_energy_eV_per_atom": -2.812, "energy_above_hull_meV_per_atom": 17, "band_gap_eV": 1.68, "gap_is_direct": false, "least_direct_gap_eV": 1.79, "density_g_per_cm3": 5.54, "volume_Å3_per_atom": 16.94, "magnetic_order": "ferromagnetic", "kind_of_order_is_decided_in_this_method": false, "net_moment_μB_per_formula_unit": 2.0, "band_gap_with_spin_orbit_eV": 1.62, "dimensions_of_bonding": 3, "is_polar": false, "nearest_neighbours_Å": {"B–O": 1.38, "U–O": 2.27, "Cs–O": 3.06}, "neighbours": {"Cs": "9 O (6 at 3.06 and 3 at 3.56 Å) [3 more O at 4.02 Å]", "U": "6 O at 2.27 Å [UO₆ octahedron]", "B": "3 O at 1.38 Å", "O": "1 B at 1.38 Å, 1 U at 2.27 Å and 3 Cs (2 at 3.06 and 1 at 3.56 Å)"}, "shortest_distances_of_other_pairs_Å": {"Cs–B": 3.46, "Cs–Cs": 3.74}, "lowest_mixture_of_other_formulas": [{"formula": "CsBO2", "space_group": "R-3c", "share_of_atoms": 0.727, "formation_energy_eV_per_atom": -2.503, "structure_is_from": "the Materials Project"}, {"formula": "UO2", "space_group": "Cmce", "share_of_atoms": 0.273, "formation_energy_eV_per_atom": -3.696, "structure_is_from": "our own calculations"}], "energy_above_that_mixture_meV_per_atom": 17}, "notes_on_the_results": {"notes": ["Another state ties with parallel spins, which are shown by convention.", "The lowest orders that were compared lie within 1 meV per magnetic atom of each other, so in this method the crystal would order only below about 10 K, if at all, unless other pairs of spins couple more strongly.", "Through its 6 O, U shares corners with 6 B. Through its 3 O, B shares corners with 3 U. That count leaves out Cs.", "The formation energy is relative to bcc Cs, uranium's fitted energy, α-rhombohedral B and O₂'s fitted energy.", "The magnetic order is undecided, since the lowest states are too close to rank with confidence.", "The gap depends on the order: in r²SCAN+U and on the same k-points, another state, with opposed spins and no net moment, has a gap that is 0.24 eV wider.", "An order of the f orbitals strains the crystal by up to 0.4% and shifts atoms by up to 0.01 Å, which is averaged out in the structure that is given.", "Occupations of the f shells' natural orbitals, out of 1 for each spin, with U = 1 eV on uranium: U, majority 1.00, 0.99, 0.12, 0.11, 0.08, 0.05, 0.04 and minority 0.09, 0.08 × 2, 0.05, 0.04, 0.03, 0.00. These 5f orbitals are found without spin–orbit coupling, which would mix them, so the real states are combinations of them.", "The electrons with a U may settle in several states, and this is the lowest that a search found in this cell. The orbitals with a U have less symmetry than the starting structure, and the atoms were free to follow.", "The band gap is indirect, from the zone-boundary point k = (0, 0.5, 1) to the zone-boundary point k = (0, 0, 1.5). Both edges of the gap belong to the majority spin. The least direct gap within one spin lies at the zone-boundary point k = (0, 0, 1.5). Here k is in the reciprocal axes of the conventional cell."]}, "run_times": {"relaxation_and_ground_state": ["The learned potential PET-OMat, first guess at the structure, which DFT may not use (11 atoms): 7 s on 4 vCPUs (AMD EPYC).", "r²SCAN+U single point, 15 runs: from 7 s (11 atoms, 36 k-points, light settings) to 56 s (11 atoms, 48 k-points, spin-polarised) on 4 vCPUs (Intel Xeon), summing to 7.7 min.", "r²SCAN+U single point (22 atoms, 18 k-points, spin-polarised, light settings): 12 s on 16 vCPUs (Intel Xeon).", "r²SCAN+U search for the lowest filling of the orbitals, 3 runs (11 atoms, spin-polarised, light settings): from 16 s (15 k-points) to 97 s (16 k-points) on 4 vCPUs (Intel Xeon), summing to 2.8 min.", "r²SCAN+U relaxation (11 atoms, 4×4×4 k-mesh, spin-polarised, 9 steps): 4.7 min on 4 vCPUs (Intel Xeon).", "r²SCAN+U relaxation, 4 runs (spin-polarised): from 30 s (11 atoms, 48 k-points, 7 steps) to 3.3 min (22 atoms, 96 k-points, 2 steps) on 16 vCPUs, summing to 7.1 min.", "r²SCAN+U single point with band energies, 3 runs (11 atoms, 192 k-points, spin-polarised): from 15 s (bands at 107 k-points) to 32 s (bands at 21 k-points) on 16 vCPUs, summing to 78 s.", "r²SCAN+U single point with band energies (11 atoms, 36 k-points, bands at 16 k-points, spin-polarised): 43 s on 4 vCPUs (Intel Xeon).", "r²SCAN+U+SOC single point with band energies (11 atoms, 36 k-points, bands at 16 k-points): 69 s on 16 vCPUs (Intel Xeon).", "Together these used 3.7 vCPU-hours."]}}